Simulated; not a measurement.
{"formula": "Co", "space_group": "P6_3/mmc", "property": "orbital make-up of the electronic states", "method": {"name": "r²SCAN, with Löwdin's projections of the states", "program": "our DFT code", "known_error": "In our tests on 61 crystals, our DFT code and VASP agreed within 0.05 eV on a centre and 1 point on a share nine times in ten, but another choice of orbitals often changes a share by 10 to 60% of itself, and typically moves a centre by 0.1 eV, or by 0.3 for an early metal's d and 0.7 for a metal's p."}, "notes": ["Our DFT code projects the states on free atoms' orbitals, made orthogonal by Löwdin's method, and our own script averages over energy, so counts and shares are approximate.", "A shell's centre is the mean energy of the middle 80% of its filled states, over all its element's atoms, and its marks are the means around their 10% and 90% points. Its count includes its share of the bonds, so a formally empty shell has one too.", "Energies are from the Fermi level, and states are counted down to −12 eV. A shell may have gaps between its marks, so its centre is a mean and needn't be a level. Weight in a distant band can pull a mark far out, and the centre too.", "Densities of states are of both spins, and are converged to about 5%, except beside narrow peaks and in dips. Those at the Fermi level are averaged over about 0.1 eV, so beside a steep edge they take in its tail.", "The rest of the states lies in shells that aren't named, such as most elements' outer s, or in no orbital, as between the atoms. Most metals' empty p shells aren't projected on, so their neighbours' counts and shares take in part of that weight.", "The remaining notes are on the crystal's structure and ground state.", "A real form can lie above another if it is made at high pressure or temperature. DFT can also misrank two forms, as r²SCAN puts rutile above anatase, and hcp Co above bcc.", "r²SCAN can give a metal moments that are too large, or that the real one lacks, and can choose the wrong order."], "structure": {"cell": {"a": 2.471, "c": 4.018}, "sites": [["Co", "2c", "1/3", "2/3", 0.25]], "relaxed_in": "r²SCAN", "starting_structure": "a measured one from the Crystallography Open Database"}, "values": {"filled_shells": {"Co 3d": {"electrons_per_atom": 7.8, "centre_eV": -2.7, "lower_mark_eV": -4.9, "upper_mark_eV": -0.8}}, "states_at_the_fermi_level_per_eV_per_atom": 0.79, "mean_states_per_eV_per_atom_in_ranges_from_the_fermi_level": {"−1.5 to 0 eV": 1.35, "−0.3 to 0 eV": 0.79, "0 to 0.3 eV": 0.77, "0 to 1.5 eV": 1.09}, "shares_at_the_fermi_level_percent": {"Co 3d": 87, "the rest": 13}, "states_at_the_fermi_level_per_eV_per_atom_of_its_element": {"Co 3d": 0.69}}, "ground_state": {"method": "r²SCAN", "program": "our DFT code", "energy_above_hull_meV_per_atom": 34, "magnetic_order": "ferromagnetic"}, "notes_on_the_results": {"notes": ["Within 1.5 eV of the Fermi level the density of states, per eV and atom and averaged over about 0.1 eV, is highest (2.97) at the lower end of that range. Within 1.5 eV of the Fermi level it is lowest (0.76) at +0.30 eV.", "The remaining notes are on the crystal's structure and ground state.", "The crystal lies 34 meV per atom above another structure of this formula, one from the Materials Project in space group Im-3m."]}, "run_times": {"this_property": ["Our DFT code, r²SCAN single point with density of states (2 atoms, 2,304 k-points, 14,400-point k-mesh for the density of states, spin-polarised): 9 s on 4 vCPUs (AMD EPYC)."]}}